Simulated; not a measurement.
{"formula": "CuAuSi", "space_group": "F-43m", "property": "optical response and colour of a metal", "method": {"name": "r²SCAN", "program": "dft", "known_error": "In our tests on 21 metals, its reflectance near 633 nm missed the measured one by 4 percentage points in the median, but by 19 to 28 in copper, TiN and AuAl₂, and in an earlier test by 38 in VN."}, "notes": ["The spectrum is that of independent particles, without local fields or spin–orbit coupling. The free electrons' damping isn't calculated, but taken as 0.1 eV. The transitions between bands are smeared by 0.1 eV, and their lifetimes, which would smooth peaks and dips, are left out.", "A reflectance is a flat surface's at normal incidence, and the colour is that of its mirror reflection in daylight. They and ε are means over polarisations. The film is free-standing and has that mean ε, and the sunlight is AM1.5G. The sphere is far smaller than the wavelength, and a value for a range is a mean over photon energy. The dip is the lowest clear local minimum from 390 to 750 nm, and its place is only rough.", "r²SCAN puts the filled d bands of Cu and Au too high, so any transitions from them begin too low, in a true metal by some tenths of an eV.", "The lowest plasmon is taken as the first energy at which ε₁ rises through zero with an ε₂ under 2, or under 5 if that zero is sharp. The strongest peak of energy loss can lie far higher. Over 8 eV ε₁ often grazes zero, so the plasmon can be many eV wide, and another zero could have counted. Its energy hasn't been tested against measurement."], "structure": {"cell": {"a": 5.744}, "sites": [["Cu", "4a", 0, 0, 0], ["Au", "4b", 0.5, 0.5, 0.5], ["Si", "4c", 0.25, 0.25, 0.25]], "relaxed_in": "r²SCAN", "starting_structure": "a calculated one from the Open Quantum Materials Database"}, "values": {"unscreened_plasma_energy_of_free_electrons_eV": 8.9, "lowest_plasmon_eV": 13.78, "interband_onset_eV": null, "reflectance_percent": {"450 nm": 29, "550 nm": 88, "633 nm": 93, "650 nm": 94}, "permittivity_at_633_nm": {"ε1": -16, "ε2": 2.2}, "dip_in_reflectance": {"wavelength_nm": 420, "reflectance_percent": 24}, "interband_ε2": {"0.5 eV": 35, "0.75 eV": 33, "1 eV": 10, "1.25 eV": 4.7, "1.5 eV": 2.7, "2 eV": 1.1, "3 eV": 4.5, "5 eV": 4.5}, "plasmonic_quality_−ε1/ε2_at_633_nm": 7.0, "colour_CIELAB": {"L*": 94, "a*": -8, "b*": 47, "C*": 48}, "sunlight_absorbed_by_an_opaque_piece_percent": 17, "daylight_through_a_10_nm_film_percent": 63, "absorption_of_a_small_sphere_in_water_um2_per_um3": {"400 to 700 nm": 36, "700 to 1350 nm": 0.73}, "mean_interband_ε2_from_800_to_2500_nm": 15}, "ground_state": {"method": "r²SCAN", "program": "dft", "energy_above_hull_meV_per_atom": 73, "magnetic_order": "none"}, "notes_on_the_results": {"notes": ["The mean ε₁ first rises through zero at 2.80 eV, but with an ε₂ of 3.8 that is too damped to count as a plasmon. With such a loss a zero counts only if its width is under a fifth of its energy, and this one's width is 0.74 eV. The lowest zero that is sharp, or has little loss, is the plasmon at 13.78 eV.", "Up to 8 eV, the mean ε₂ of the transitions between bands has local peaks of 15 at 3.8 eV and 5.5 at 6.1 eV. It is already over 1 at 0.3 eV, the lowest energy that is looked at, so no onset is given. A clear window, in which it stays under 1 just above the plasmon, is looked for only where the plasmon lies under 5 eV.", "Between 0.5 and 5 eV, a small sphere of it in water absorbs with its most prominent peak at 2.51 eV, where its cross-section for each volume is 109 μm² per μm³ and ε is −3.7 + 2.5i. The sphere's plasmon needs ε₁ near −3.5 and a small ε₂."]}, "run_times": {"this_property": ["r²SCAN single point with independent-particle optics (3 atoms, 11×11×11 k-mesh, 38 bands, k·p interpolation between the k-points): 33 s on 4 vCPUs (Intel Xeon)."]}}